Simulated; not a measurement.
{"formula": "LuAu3", "space_group": "Pmmn", "property": "Bader charges", "method": {"name": "r²SCAN, with Bader's analysis of the density", "program": "our DFT code", "known_error": "In our tests on over 100 crystals, our DFT code's and VASP's mean charges of an element differed by 0.01 e in the median, and by about 0.3 e at most, in perchlorates, where our DFT code's match a calculation with all the electrons."}, "notes": ["A Bader charge is not an oxidation state: in a salt it's usually smaller, and in an alloy it also counts how the atoms share the space.", "Our own script averages the atoms' charges, and gives any maximum of the density on a bond between two like atoms of a non-metal or metalloid to those atoms.", "Electrons between the atoms, as in an electride, count as an atom's unless the density has a maximum there.", "The values leave out spin–orbit coupling."], "caution": "The crystal's structure or ground state is in some doubt; see the notes after the results.", "values": {"mean_charges_e": {"Lu": 1.82, "Au": -0.61}, "mean_basin_volumes_Å3": {"Lu": 13.2, "Au": 21.0}}, "structure": {"origin_choice": 2, "cell": {"a": 4.955, "b": 6.046, "c": 5.081}, "sites": [["Lu", "2a", 0.25, 0.25, 0.1554], ["Au", "2b", 0.25, 0.75, 0.1626], ["Au", "4e", 0.25, 0.505, 0.6612]], "relaxed_in": "r²SCAN", "starting_structure": "a calculated one from the Materials Project"}, "ground_state": {"method": "r²SCAN", "program": "our DFT code", "energy_above_hull_meV_per_atom": 0, "magnetic_order": "none"}, "notes_on_the_results": {"notes": ["The remaining notes are on the crystal's structure and ground state.", "Learned potentials relaxed some other structures of this formula and put them higher, and DFT didn't calculate them, so one may still be lower."]}, "run_times": {"this_property": ["Our DFT code, r²SCAN single point with Bader charges (8 atoms, 588 k-points): 36 s on 4 vCPUs (AMD EPYC)."]}}